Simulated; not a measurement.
{"formula": "Sc4In5Al2", "space_group": "P2/m", "property": "plasma frequency and Fermi velocity", "method": {"name": "r²SCAN", "program": "The DFT code and BoltzTraP2 26.3.1", "known_error": "In our tests on 28 metals, its plasma frequencies missed the measured ones by 13% in the median and were mostly too high, most of all in the magnets Fe and FeSn, at 1.7 and 2.6 times the measured."}, "notes": ["BoltzTraP2 interpolated the bands from 6806 irreducible k-points. The sums over the Fermi surface are at 300 K, without spin–orbit coupling. The plasma frequency is Drude's, unscreened. All electrons are taken to have one mean free path λ, which isn't calculated. Correlations that make electrons heavier are left out.", "These are the figures of the magnetic order that is given, and can change much with that order."], "caution": "The crystal's structure or ground state is in some doubt; see the notes after the results.", "structure": {"cell": {"a": 7.572, "b": 3.233, "c": 9.711, "beta": 94.71}, "sites": [["Sc", "2m", 0.2373, 0, 0.5578], ["Sc", "2m", 0.3301, 0, 0.1205], ["In", "1b", 0, 0.5, 0], ["In", "2n", 0.0624, 0.5, 0.3095], ["In", "2n", 0.3208, 0.5, 0.8372], ["Al", "2n", 0.4372, 0.5, 0.3706]], "relaxed_in": "r²SCAN", "starting_structure": "a calculated one from the Alexandria database"}, "values": {"plasma_frequency_eV": 2.98, "rms_fermi_velocity_1e5_m_per_s": 4.02, "resistivity_times_mean_free_path_1e-16_ohm_m2": 25.0, "lowest_plasma_frequency_eV": 2.14, "highest_plasma_frequency_eV": 3.99, "resistivity_times_mean_free_path_along_best_axis_1e-16_ohm_m2": 17.3, "resistivity_times_mean_free_path_along_worst_axis_1e-16_ohm_m2": 39.4}, "ground_state": {"method": "r²SCAN", "program": "dft", "energy_above_hull_meV_per_atom": 21, "magnetic_order": "antiferromagnetic"}, "notes_on_the_results": {"notes": ["The plasma frequency is 3.99 eV along b, 2.49 at 2° from the normal to the ab plane and 2.14 at 2° from a, with a root mean square of 2.98. On their own k-mesh, these sums have 0.45 states per eV and atom at the Fermi level.", "The resistivity times λ is 17.3 × 10⁻¹⁶ Ω m² along b, 27.2 at 8° from the normal to the ab plane and 39.4 at 8° from a, with a harmonic mean of 25.0.", "The remaining notes are on the crystal's structure and ground state.", "DFT often gives a metal weak moments that the real one lacks, so this one's may not be real."]}, "run_times": {"this_property": ["r²SCAN single point with band energies, 25 runs (22 atoms, 180 k-points, spin-polarised): from 58 s (bands at 50 k-points) to 3.5 min (bands at 619 k-points) on 16 vCPUs (AMD EPYC), summing to 62 min.", "BoltzTraP2, band interpolation and Boltzmann transport, 5 runs (22 atoms, 26 bands): from 5 s (50 irreducible k-points) to 38 s (2,434 irreducible k-points) on 4 vCPUs, summing to 64 s.", "BoltzTraP2, band interpolation and Boltzmann transport (22 atoms, 26 bands, 6,806 irreducible k-points): 2.1 min on 32 vCPUs (Intel Xeon).", "Together these used 18 vCPU-hours."]}}